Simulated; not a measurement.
{"series": "Core levels of the products of the adsorption of compounds of Ti on Ru(0001), with a quarter layer of O in hcp hollows (2×2)", "what_changes": "the ligands", "about": "These values are gathered from the members' own records, and the series may have further members that aren't given here. A pair of members is compared in the methods that have both. The methods disagree on it if two put it in opposite orders, each by more than any stated margin, and it's otherwise too close to tell if one is within that margin. Signs are counted likewise. A percentage is null where the mean size is within the margin. Agreement between methods doesn't show that they're right.", "quantities": [{"quantity": "Ti 2p3/2 binding energy from the Fermi level, in eV", "methods_and_checks": ["Plane-wave PAW DFT in VASP 6.6.1, as the difference of total energies with and without a core hole, corrected on a surface for the hole's periodic images. Each functional takes the same structure, which r²SCAN+rVV10 in our DFT code relaxed, mostly from a learned potential's proposal. Each element's binding energies are tied to one measured line, so the functionals' agreement on their size shows little, and it's their changes between members that test them. The runs have a frozen core, and on our test molecules r²SCAN's 2p shifts of Al, Si, P and S were on average 6 to 7% larger than all-electron PySCF's, by up to 0.6 eV, and some metals' were off by as large a share or more. A small shift whose initial- and final-state parts nearly cancel can be off by a larger one. A member with unlike atoms of an element gives the sort that its note names. Unless the quantity names an element, that atom can be of another element from one member to the next, as the one that binds comes first. Outside metals each face has its own zero, its vacuum level, so a change of binding energy between faces includes that of their potentials, and spectra wouldn't show it as it stands. Members can differ in their site and coverage, and their own records have the known errors."], "members": [{"member": "TiCl4", "note": "2p3/2 of Ti in Cl3Ti, bonded to 3 Cl, and to 2 O and Ru of the surface; its own record has a doubt; its sort is unchecked against measurements. The runs have no spin, and for such a Ti cases with and without spin compare poorly.", "RPBE": 455.46, "PBEsol": 455.4}, {"member": "TiBr4", "note": "2p3/2 of Ti in Br3Ti, bonded to 3 Br, and to O and 2 Ru of the surface; its own record has a doubt; its sort is unchecked against measurements. The runs have no spin, and for such a Ti cases with and without spin compare poorly.", "RPBE": 455.05, "PBEsol": 455.01}, {"member": "TiI4", "note": "The runs have no spin, and for such a Ti cases with and without spin compare poorly.", "RPBE": 454.74, "PBEsol": 454.7}]}, {"quantity": "shift of the named atom's line from the free molecule's, in eV", "methods_and_checks": ["Plane-wave PAW DFT in VASP 6.6.1, as the difference of total energies with and without a core hole, corrected on a surface for the hole's periodic images. Each functional takes the same structure, which r²SCAN+rVV10 in our DFT code relaxed, mostly from a learned potential's proposal. Each element's binding energies are tied to one measured line, so the functionals' agreement on their size shows little, and it's their changes between members that test them. The runs have a frozen core, and on our test molecules r²SCAN's 2p shifts of Al, Si, P and S were on average 6 to 7% larger than all-electron PySCF's, by up to 0.6 eV, and some metals' were off by as large a share or more. A small shift whose initial- and final-state parts nearly cancel can be off by a larger one. A member with unlike atoms of an element gives the sort that its note names. Unless the quantity names an element, that atom can be of another element from one member to the next, as the one that binds comes first. Outside metals each face has its own zero, its vacuum level, so a change of binding energy between faces includes that of their potentials, and spectra wouldn't show it as it stands. Members can differ in their site and coverage, and their own records have the known errors."], "members": [{"member": "TiCl4", "note": "2p3/2 of Ti in Cl3Ti, bonded to 3 Cl, and to 2 O and Ru of the surface; counted from free TiCl4's Ti bonded to 4 Cl; its own record has a doubt; its sort is unchecked against measurements. The runs have no spin, and for such a Ti cases with and without spin compare poorly.", "RPBE": -4.12, "PBEsol": -3.85}, {"member": "TiBr4", "note": "2p3/2 of Ti in Br3Ti, bonded to 3 Br, and to O and 2 Ru of the surface; counted from free TiBr4's Ti bonded to 4 Br; its own record has a doubt; its sort is unchecked against measurements. The runs have no spin, and for such a Ti cases with and without spin compare poorly.", "RPBE": -3.67, "PBEsol": -3.45}, {"member": "TiI4", "note": "The runs have no spin, and for such a Ti cases with and without spin compare poorly.", "RPBE": -3.01, "PBEsol": -2.82}]}, {"quantity": "shift from the substrate's own line, of a surface atom that the species has changed, in eV", "methods_and_checks": ["Plane-wave PAW DFT in VASP 6.6.1, as the difference of total energies with and without a core hole, corrected on a surface for the hole's periodic images. Each functional takes the same structure, which r²SCAN+rVV10 in our DFT code relaxed, mostly from a learned potential's proposal. Each element's binding energies are tied to one measured line, so the functionals' agreement on their size shows little, and it's their changes between members that test them. The runs have a frozen core, and on our test molecules r²SCAN's 2p shifts of Al, Si, P and S were on average 6 to 7% larger than all-electron PySCF's, by up to 0.6 eV, and some metals' were off by as large a share or more. A small shift whose initial- and final-state parts nearly cancel can be off by a larger one. A member with unlike atoms of an element gives the sort that its note names. Unless the quantity names an element, that atom can be of another element from one member to the next, as the one that binds comes first. Outside metals each face has its own zero, its vacuum level, so a change of binding energy between faces includes that of their potentials, and spectra wouldn't show it as it stands. Members can differ in their site and coverage, and their own records have the known errors."], "members": [{"member": "TiCl4", "note": "3d5/2 of surface Ru bonded to 9 Ru, and to Cl of the species; its sort is unchecked against measurements", "r²SCAN": -0.27, "RPBE": -0.25, "PBEsol": -0.22}, {"member": "TiBr4", "note": "3d5/2 of surface Ru bonded to 9 Ru, and to Br of the species; its sort is unchecked against measurements", "r²SCAN": -0.43, "RPBE": -0.4, "PBEsol": -0.37}, {"member": "TiI4", "note": "3d5/2 of surface Ru bonded to O and 9 Ru, and to Ti of the species; its sort is unchecked against measurements", "r²SCAN": -0.11, "RPBE": -0.1, "PBEsol": -0.1}], "agreement": {"margin": 0.1, "all methods": {"on_each_member's_sign": {"agree": 2, "disagree": 0, "too_close_to_tell": 1}, "on_each_pair's_order": {"agree": 3, "disagree": 0}}, "RPBE against r²SCAN": {"on_each_member's_sign": {"agree": 2, "disagree": 0, "too_close_to_tell": 1}, "on_each_pair's_order": {"agree": 3, "disagree": 0}, "mean_difference": 0.02, "mean_absolute_difference_as_percent_of_the_mean_size": 7.4, "mean_absolute_difference_in_changes_between_members_as_percent_of_their_mean_size": 6.2}, "PBEsol against r²SCAN": {"on_each_member's_sign": {"agree": 2, "disagree": 0, "too_close_to_tell": 1}, "on_each_pair's_order": {"agree": 3, "disagree": 0}, "mean_difference": 0.04, "mean_absolute_difference_as_percent_of_the_mean_size": 14.8, "mean_absolute_difference_in_changes_between_members_as_percent_of_their_mean_size": 15.6}}}]}